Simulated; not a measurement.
{"formula": "Rb3Pr3P4S16", "space_group": "P-1", "property": "point defect", "of": {"defect": "interstitial Rb"}, "method": {"name": "HSE06 supercell at one k-point, with the atoms held where r²SCAN+rVV10 left them after a search in PBEsol, and corrected for its size", "program": "VASP 6.6.1, with our DFT code for the band gap and the permittivities, and pydefect 0.10.1 for the correction"}, "notes": ["Charges from +1 to −1 were calculated, in a supercell of 104 atoms whose images lie 12.8 Å apart. There, at one mean-value k-point, away from Γ, VASP relaxed six defect structures with PBEsol, and then, with r²SCAN+rVV10, the best at each charge that the defect held. A relaxation stops, often at its first step in the second functional, once it is predicted to gain under 4 meV more in the first or 8 meV in the second, and that gain is counted. One that runs out of steps may have up to 50 meV left. The size correction (after Kumagai and Oba) uses a static permittivity of 6.2 to 9.6 by axis.", "Only its likeliest places were calculated, so a lower one may have been missed. Only the nearest neighbours are listed, so longer bonds may be left out.", "The remaining notes are on the crystal's structure and ground state.", "Pr is calculated as trivalent, with its 4f electrons held in the core, so their moment and levels are left out. Its PAW file is pslibrary's, regenerated with an added f projector that was set by agreement with VASP.", "The gap in r²SCAN+rVV10 is usually too narrow, but the 4f levels that are left out, above all Pr's and Tb's, can really lie inside a wide gap, and make the real one narrower still."], "caution": "Some of these results are doubtful; see the notes after them.", "structure": {"cell": {"a": 9.267, "b": 10.505, "c": 14.499, "alpha": 83.52, "beta": 87.93, "gamma": 80.34}, "sites": [["Rb", "2i", 0.1105, 0.1901, 0.2537], ["Rb", "2i", 0.231, 0.4207, 0.6492], ["Rb", "2i", 0.2934, 0.9181, 0.923], ["Pr", "2i", 0.2462, 0.4685, 0.9978], ["Pr", "2i", 0.2571, 0.7193, 0.2644], ["Pr", "2i", 0.2681, 0.9836, 0.5254], ["P", "2i", 0.0329, 0.2791, 0.9021], ["P", "2i", 0.0528, 0.7465, 0.489], ["P", "2i", 0.4944, 0.4281, 0.1848], ["P", "2i", 0.4928, 0.0647, 0.6853], ["S", "2i", 0.0011, 0.6839, 0.9612], ["S", "2i", 0.0589, 0.9133, 0.3959], ["S", "2i", 0.0581, 0.876, 0.1244], ["S", "2i", 0.0752, 0.5581, 0.1751], ["S", "2i", 0.1279, 0.5891, 0.4228], ["S", "2i", 0.1569, 0.2522, 0.4667], ["S", "2i", 0.1799, 0.747, 0.6011], ["S", "2i", 0.252, 0.2593, 0.883], ["S", "2i", 0.2732, 0.0803, 0.7038], ["S", "2i", 0.2862, 0.6311, 0.8281], ["S", "2i", 0.3957, 0.9414, 0.1949], ["S", "2i", 0.3943, 0.2885, 0.1389], ["S", "2i", 0.43, 0.4662, 0.314], ["S", "2i", 0.4436, 0.6016, 0.0959], ["S", "2i", 0.4476, 0.1016, 0.3789], ["S", "2i", 0.4511, 0.7852, 0.4058]], "relaxed_in": "r²SCAN+rVV10", "starting_structure": "a measured one from the Crystallography Open Database"}, "values": {"host_band_gap_eV": 3.27, "stable_charges": [1, 0], "further_charges_may_be_stable": true, "transition_levels": [{"charges": "+1/0", "above_valence_band_eV": null, "below_conduction_band_eV": null}]}, "ground_state": {"method": "r²SCAN+rVV10", "program": "our DFT code", "energy_above_hull_meV_per_atom": 0, "magnetic_order_without_4f_moments": "none"}, "notes_on_the_results": {"notes": ["VASP then ran HSE06 on two of the defect's structures and on the perfect cell, with the atoms held. Those are the states that were stable in r²SCAN or might become so, and the hybrid hasn't tested any other charge. The valence-band top is the perfect cell's highest level, moved by r²SCAN's step from its k-point to the true top, and the gap of 3.3 eV is HSE06's by our DFT code. The 4f electrons of Pr are held in the core, so any band edge, level or trapping that they would bring is left out.", "As the Fermi level rises through the gap, the defect's charge goes from +1 to 0. (+1/0) isn't settled: at a charge of 0, the study in r²SCAN, with self-interaction taken out, traps its electron, and the hybrid binds it less than that study does, and by under 0.6 eV if at all, on a structure from that study. It isn't known whether the defect can turn negative.", "Counting from the valence-band top, the study from r²SCAN+rVV10's energies, in the same gap, has (+1/0) at 2.62 eV. That study's energy at a charge of 0 isn't plain r²SCAN's, whose self-interaction tends to spread a carrier. The trapped electron's energy is taken from its orbital, as calculated in the same structure without that carrier. Not all of that study's levels are settled.", "At a charge of +1, it has 7 S at 3.13 to 3.75 Å and 2 Rb at 3.67 to 3.79 Å.", "With self-interaction taken out, the study in r²SCAN traps an electron 0.65 eV from the conduction-band bottom, at a charge of 0. Methods can differ by half an eV or more on such a carrier, even on one structure.", "These further numbers aren't settled. A state at a charge of 0 isn't counted, since a carrier is bound less than in r²SCAN with its self-interaction taken out. If it is counted, then by HSE06's own states, at +1 and 0, (+1/0) lies 0.15 eV below the conduction-band bottom.", "No starting structure put a second electron into the first one's distortion, so a state with two may lie lower than any here, which would deepen its level or add one.", "HSE06 often makes so wide a gap too narrow, by a few tenths of an eV or, in the widest, by over 2 eV, so levels may lie further from one edge or both than is given, and one just inside the true gap may be missed."], "on_the_method": {"known_error": "This sort of defect wasn't checked systematically, but donors' levels deeper than 0.1 eV were 0.3 eV from measured ones on average, and anion vacancies' 0.5 eV."}}, "run_times": {"this_property": ["Our DFT code, r²SCAN single point, 2 runs (52 atoms): 21 s (8 k-points) and 33 s (32 k-points) on 16 vCPUs (Intel Xeon).", "Our DFT code, r²SCAN single point with band energies, 4 runs (52 atoms): from 17 s (18 k-points, bands at 4 k-points) to 90 s (8 k-points, bands at 41 k-points) on 16 vCPUs (Intel Xeon), summing to 3.5 min.", "Our DFT code, HSE06 single point with band energies (52 atoms, 4 k-points, bands at 3 k-points): 13 min on 32 vCPUs (Intel Xeon).", "Our DFT code, r²SCAN DFPT Γ-point phonons, permittivity and Born charges with their ground state (52 atoms, 12 k-points, 16-point k-mesh for the field's response in a reduced basis): 2.4 h on 16 vCPUs (AMD EPYC).", "pydefect, finite-size charge corrections, 14 runs: 2 to 7 s each on 4 vCPUs, summing to 39 s.", "Its runs, timed or not, include those on the perfect crystal, and the semilocal search for the defect's structures."]}}